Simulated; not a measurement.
{"formula": "Bi2O2(TeO3)", "space_group": "Aem2", "property": "surface energy and band edges", "of": {"face": "(1 0 0)", "termination": "2 O, with Bi at 0.66 Å beneath it as cut"}, "method": {"name": "r²SCAN+rVV10 on a slab, with HSE06 for the band edges that are marked so", "program": "dft", "known_error": "In our tests on ten faces, ionisation energies were on average 0.4 eV off in HSE06 and 0.8 in r²SCAN, and up to 1.1 and 1.7 too low (MgO), and seven faces' affinities 0.3 and 0.4 eV off on average, and up to 0.9 and 1.2; the surface energy is untested."}, "notes": ["Layers, chains or molecules can stay where the learned potential left them, with forces under the limit, so the outer atoms' moves are unsure.", "The cut breaks no bond between nearest neighbours.", "The slab is bare and stoichiometric. A learned potential (PET-OMat) chose its cut and starting positions, from which r²SCAN+rVV10 relaxed it, with its middle held. A reconstruction may have been missed.", "The remaining notes are on the crystal's structure and ground state.", "Without spin–orbit coupling, a wide gap in r²SCAN+rVV10 of an oxide of Bi is typically within about 10% of the measured edge of absorption."], "structure": {"cell": {"a": 11.542, "b": 16.442, "c": 5.497}, "sites": [["Bi", "4c", 0.1208, 0.25, 0], ["Bi", "4c", 0.3763, 0.25, 0.4822], ["Bi", "8d", 0.1088, 0.085, 0.4682], ["Te", "8d", 0.3685, 0.0797, 0.9602], ["O", "4a", 0, 0, 0.2671], ["O", "4c", 0.2095, 0.25, 0.3492], ["O", "8d", 0.0186, 0.1606, 0.1884], ["O", "8d", 0.2349, 0.0454, 0.1216], ["O", "8d", 0.2965, 0.1593, 0.7682], ["O", "8d", 0.4336, 0.1449, 0.2061]], "relaxed_in": "r²SCAN+rVV10", "starting_structure": "a measured one from the Crystallography Open Database", "slab": {"atoms": 64, "thickness_A": 23.1, "surface_cell": {"a": 5.5, "b": 8.67, "gamma": 71.5}}}, "values": {"surface_energy_J_per_m2": 0.32, "cleavage_energy_meV_per_A2": 39.7, "ionisation_energy_eV": 5.63, "electron_affinity_eV": 3.15, "ionisation_energy_hse06_eV": 6.0, "electron_affinity_hse06_eV": 2.86, "gap_at_face_eV": 2.48, "tensile_surface_stress_averaged_over_directions_N_per_m": -0.2, "outer_atoms_move_out_from_slab_middle_A": {"O": -0.1}}, "ground_state": {"method": "r²SCAN+rVV10", "program": "dft", "energy_above_hull_meV_per_atom": 0, "magnetic_order": "none"}, "notes_on_the_results": {"notes": ["The values leave out spin–orbit coupling, which takes the crystal's gap from 2.48 to 2.41 eV, and can move both band edges."]}, "run_times": {"this_property": ["The learned potential PET-OMat, first guess at the structure, which DFT may not use (32 atoms): 10 s on 4 vCPUs (Intel Xeon).", "The learned potential PET-OMat, screening and relaxations of candidate slabs, 2 runs (at most 128 atoms): 7.5 min (1 face) and 17 min (14 faces) on 16 vCPUs.", "r²SCAN+rVV10 relaxation in a fixed cell, 4 runs (9 k-points, cell with vacuum): from 17 s (32 atoms, 8 steps) to 2.5 min (96 atoms, 10 steps) on 16 vCPUs (AMD EPYC), summing to 4.8 min.", "r²SCAN+rVV10 single point, 4 runs (32 atoms): from 32 s (9 k-points, cell with vacuum) to 41 s (16 k-points, cell with vacuum) on 4 vCPUs, summing to 2.5 min.", "r²SCAN+rVV10 single point, 4 runs (cell with vacuum): from 16 s (64 atoms, 3 k-points) to 59 s (96 atoms, 8 k-points) on 16 vCPUs (AMD EPYC), summing to 2.4 min.", "r²SCAN+rVV10 single point with band energies, 2 runs (cell with vacuum): 81 s (64 atoms, 16 k-points, bands at 26 k-points) and 2.7 min (96 atoms, 8 k-points, bands at 18 k-points) on 16 vCPUs (AMD EPYC).", "r²SCAN+rVV10 single point with band energies, 2 runs (32 atoms, bands at 1 k-point): 19 s (12 k-points) and 30 s (24 k-points) on 4 vCPUs (AMD EPYC).", "HSE06 single point with band energies (32 atoms, 24 k-points, bands at 1 k-point): 53 s on 32 vCPUs (AMD EPYC).", "HSE06 single point, 2 runs (cell with vacuum): 5.1 min (32 atoms, 9 k-points) and 16 min (64 atoms, 3 k-points) on 16 vCPUs (AMD EPYC).", "Together these used 16 vCPU-hours.", "These runs were for 2 cuts of its faces together."]}}